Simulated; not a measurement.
{"formula": "BaInF6", "space_group": "P2/c", "property": "effective masses", "method": {"name": "r²SCAN without spin–orbit coupling or phonons, as the bare bands' conductivity masses, averaged over each edge's carriers at 300 K", "program": "The DFT code and BoltzTraP2 26.3.1"}, "notes": ["A carrier's mass is the harmonic mean over directions.", "The distance to the next band is the least at one k-point, among the states within 0.1 eV of the edge.", "Spin–orbit coupling on its heavy atoms can change the masses markedly.", "The moments are held in their order, which a real crystal may have lost at 300 K. Another order, even of nearly the same energy, can halve or double a heavy mass.", "Values are capped at 50 mₑ. A heavier mass is only rough, and the interpolation's noise can make it far too light.", "The remaining notes are on the crystal's structure and ground state.", "Where the moments lie on non-metals, the gap in r²SCAN can be far narrower than a hybrid functional's.", "r²SCAN can choose the wrong magnetic order, or give one to a crystal that really has none."], "caution": "Some of these results are doubtful; see the notes after them.", "values": {"electron_mass_mₑ": 19, "electron_masses_by_direction_mₑ": {"at 6° from a": 6.8, "at 6° from the normal to the ab plane": "over 50", "along b": "over 50"}, "electron_density_of_states_mass_mₑ": 17, "effective_density_of_conduction_states_at_300_K_per_cm3": 1.7e+21, "distance_to_the_next_conduction_band_of_its_spin_eV": 0.0, "hole_mass_mₑ": 26, "hole_masses_by_direction_mₑ": {"at 11° from [10−1]": 14, "at 9° from [101]": 27, "along b": "over 50"}, "hole_density_of_states_mass_mₑ": 22, "effective_density_of_valence_states_at_300_K_per_cm3": 2.6e+21, "distance_to_the_next_valence_band_of_its_spin_eV": 0.0}, "structure": {"cell": {"a": 4.73, "b": 7.811, "c": 6.702, "beta": 97.64}, "sites": [["Ba", "2e", 0, 0.2233, 0.25], ["In", "2f", 0.5, 0.7561, 0.25], ["F", "4g", 0.1494, 0.4233, 0.6627], ["F", "4g", 0.2164, 0.0659, 0.6233], ["F", "4g", 0.4436, 0.2932, 0.0409]], "relaxed_in": "r²SCAN", "starting_structure": "a calculated one from the Alexandria database"}, "ground_state": {"method": "r²SCAN", "program": "dft", "energy_above_hull_meV_per_atom": 91, "magnetic_order": "antiferromagnetic", "kind_of_order_is_decided_in_this_method": false}, "notes_on_the_results": {"notes": ["Electrons: 6.75 mₑ at 6° from a, 120 at 6° from the normal to the ab plane and 84000 along b, with a harmonic mean of 19.2. Their density-of-states mass, with all bands and valleys, is 16.8 mₑ. Two bands of one spin meet at the edge, to within 5 meV.", "Holes: 13.9 mₑ at 11° from [10−1], 27.1 at 9° from [101] and 130 along b, with a harmonic mean of 25.7. Their density-of-states mass, with all bands and valleys, is 22.3 mₑ. At the edge's own wavevector, the next band of its spin lies 0.01 eV lower. Among the states within 0.1 eV of the edge, that vertical distance falls to zero.", "The gap of these bands, 1.40 eV, is well under HSE06's, 3.07, so their edges may be other states than the real ones, or have other shapes.", "The magnetic cell is twice as large as the crystal's primitive cell. That folds the bands, so the next band can be the same one, brought from another wavevector.", "The remaining notes are on the crystal's structure and ground state.", "The crystal's relaxation began in space group R-3m with 8 atoms in the primitive cell, and didn't keep that symmetry.", "Against the structure on which the magnetic orders were first compared, the lowest one's relaxation strains the crystal by up to 6.1% and shifts atoms by up to 0.35 Å."], "on_the_method": {"known_error": "We have no test on magnets or on bands as narrow as its electrons' and holes', whose masses depend strongly on the functional, and whose real carriers often hop as small polarons."}}, "run_times": {"this_property": ["r²SCAN single point with band energies, 8 runs (32 atoms, 224 k-points, spin-polarised): from 53 s (bands at 10 k-points) to 3.0 min (bands at 160 k-points) on 16 vCPUs (AMD EPYC), summing to 15 min.", "BoltzTraP2, band interpolation and Boltzmann transport (32 atoms, 38 bands, 238 irreducible k-points): 8 s on 4 vCPUs (Intel Xeon).", "Together these used 4.0 vCPU-hours."]}}